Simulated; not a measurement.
{"formula": "Tl3La2BiSe6", "space_group": "C2/m", "property": "spin–orbit splittings at the band edges", "method": {"name": "r²SCAN with spin–orbit coupling", "program": "dft", "known_error": "In our tests on 11 semiconductors with no atom heavier than tellurium, r²SCAN's split-off energies were typically 5% under the measured ones (in Carrier and Wei, arXiv:cond-mat/0403409), while its gaps are usually too narrow, and its spin splittings have had only one test against measurement (Sakano et al., arXiv:1205.3005)."}, "notes": ["The bands, and so the gap, were made self-consistent with spin–orbit coupling, with no atom moved.", "The crystal has an inversion, which with time reversal keeps every level twofold, so no band's spins are split.", "Coordinates of k are in the reciprocal axes of the conventional cell.", "The remaining notes are on the crystal's structure and ground state.", "Without spin–orbit coupling, the gap in r²SCAN+rVV10 of a compound of Pb, Bi or Po can be far wider than the real one, as it is in PbTe and Bi₂Te₃.", "With spin–orbit coupling a gap in r²SCAN+rVV10 is usually too narrow, so it needn't be nearer the real one than the gap without."], "values": {"r²SCAN_gap_without_the_coupling_eV": 1.22, "r²SCAN_gap_with_the_coupling_eV": 0.77, "valence_top_at": "zone-boundary point k = (0, 0, 0.5)", "conduction_bottom_at": "zone-boundary point k = (0, 1, 0)", "valence_spin_splitting_meV": 0, "valence_spin_splitting_coefficient_α_eV_Å": 0, "conduction_spin_splitting_meV": 0, "conduction_spin_splitting_coefficient_α_eV_Å": 0}, "structure": {"cell": {"a": 7.516, "b": 13.02, "c": 7.997, "beta": 108.29}, "sites": [["Tl", "2a", 0, 0, 0], ["Tl", "4g", 0, 0.3312, 0], ["La", "4h", 0, 0.1664, 0.5], ["Bi", "2d", 0, 0.5, 0.5], ["Se", "4i", 0.2442, 0, 0.7183], ["Se", "8j", 0.2361, 0.3356, 0.715]], "relaxed_in": "r²SCAN+rVV10", "starting_structure": "a calculated one from the Alexandria database"}, "ground_state": {"method": "r²SCAN+rVV10", "program": "dft", "energy_above_hull_meV_per_atom": 5, "magnetic_order": "none"}, "notes_on_the_results": {"notes": ["Without the coupling, the conduction edge at the zone-boundary point k = (0, 1, 0) has three levels within 874 meV. With it, the second pair of levels there lies 1.05 eV higher than the first, and the third 1.52 eV higher. The closest fit to one threefold level has a split-off energy of 1.03 eV. That doesn't count as a value, since levels so far apart may be unrelated, and fit by chance.", "Without the coupling, the valence edge isn't a threefold level that lies clear of the other bands, so it gets no split-off energy."]}, "run_times": {"this_property": ["r²SCAN single point, 2 runs (12 atoms): 5 s (3×3×3 k-mesh) and 15 s (108 k-points) on 4 vCPUs (AMD EPYC).", "r²SCAN single point with band energies (12 atoms, 3×3×3 k-mesh, bands at 69 k-points): 12 s on 16 vCPUs (Intel Xeon).", "r²SCAN single point with band energies, 2 runs (12 atoms, 3×3×3 k-mesh): 8 s (bands at 21 k-points) and 9 s (bands at 15 k-points) on 4 vCPUs (AMD EPYC).", "r²SCAN+SOC single point with band energies (12 atoms, 3×3×3 k-mesh, with a search for the band edges over many further k-points): 21 s on 16 vCPUs (Intel Xeon).", "Together these used 11 vCPU-minutes."]}}